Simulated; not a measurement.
{"series": "Guests in Ti, on the host's site", "what_changes": "the guest", "about": "These values are gathered from the members' own records, and the series may have further members that aren't given here. A pair of members is compared in the methods that have both. The methods disagree on it if two put it in opposite orders, each by more than any stated margin, and it's otherwise too close to tell if one is within that margin. Signs are counted likewise. A percentage is null where the mean size is within the margin. Agreement between methods doesn't show that they're right.", "quantities": [{"quantity": "the solution energy from the guest's element, with the replaced atom going to its own pure element, in eV", "methods_and_checks": ["Calculated in the DFT code at 0 K, at r²SCAN's structures, which began from a learned potential's search. The other methods are single points. These solution energies haven't been checked against measurements."], "members": [{"member": "Li", "r²SCAN": 0.99, "PBEsol": 0.92, "RPBE": 0.85, "optB86b-vdW": 0.92}, {"member": "Be", "r²SCAN": 0.3, "PBEsol": 0.27, "RPBE": 0.32, "optB86b-vdW": 0.27}, {"member": "Na", "r²SCAN": 2.46, "PBEsol": 2.42, "RPBE": 2.35, "optB86b-vdW": 2.36}, {"member": "Al", "r²SCAN": -0.98, "PBEsol": -0.89, "RPBE": -0.87, "optB86b-vdW": -0.88}, {"member": "Si", "r²SCAN": -1.52, "PBEsol": -1.68, "RPBE": -1.36, "optB86b-vdW": -1.51}, {"member": "K", "r²SCAN": 4.72, "PBEsol": 4.46, "RPBE": 4.64, "optB86b-vdW": 4.36}, {"member": "Ca", "r²SCAN": 2.13, "PBEsol": 1.98, "RPBE": 2.04, "optB86b-vdW": 1.9}, {"member": "Sc", "r²SCAN": 0.25, "PBEsol": 0.25, "RPBE": 0.25, "optB86b-vdW": 0.23}, {"member": "Cr", "r²SCAN": 0.6, "PBEsol": 0.95, "RPBE": 0.72, "optB86b-vdW": 0.87}, {"member": "Mn", "r²SCAN": 0.03, "PBEsol": 0.48, "RPBE": 0.24, "optB86b-vdW": 0.38}, {"member": "Fe", "r²SCAN": 0.48, "PBEsol": 0.49, "RPBE": 0.43, "optB86b-vdW": 0.44}, {"member": "Co", "r²SCAN": 0.35, "PBEsol": 0.26, "RPBE": 0.29, "optB86b-vdW": 0.23}, {"member": "Ni", "r²SCAN": 0.04, "PBEsol": -0.11, "RPBE": -0.08, "optB86b-vdW": -0.14}, {"member": "Cu", "r²SCAN": 0.2, "PBEsol": 0.13, "RPBE": 0.14, "optB86b-vdW": 0.11}, {"member": "Zn", "r²SCAN": -0.32, "PBEsol": -0.31, "RPBE": -0.25, "optB86b-vdW": -0.31}, {"member": "Mo", "r²SCAN": 0.58, "PBEsol": 0.54, "RPBE": 0.54, "optB86b-vdW": 0.51}, {"member": "Ru", "r²SCAN": -0.47, "PBEsol": -0.38, "RPBE": -0.39, "optB86b-vdW": -0.43}, {"member": "Rh", "r²SCAN": -0.93, "PBEsol": -0.9, "RPBE": -0.88, "optB86b-vdW": -0.93}, {"member": "Pd", "r²SCAN": -0.83, "PBEsol": -0.92, "RPBE": -0.83, "optB86b-vdW": -0.9}, {"member": "Ag", "r²SCAN": 0.33, "PBEsol": 0.18, "RPBE": 0.29, "optB86b-vdW": 0.22}, {"member": "Cd", "r²SCAN": 0.16, "PBEsol": 0.12, "RPBE": 0.27, "optB86b-vdW": 0.17}, {"member": "Sb", "r²SCAN": -1.34, "PBEsol": -1.34, "RPBE": -1.08, "optB86b-vdW": -1.19}, {"member": "La", "r²SCAN": 1.76, "PBEsol": 1.58, "RPBE": 1.69, "optB86b-vdW": 1.62}, {"member": "Hf", "r²SCAN": 0.16, "PBEsol": 0.15, "RPBE": 0.16, "optB86b-vdW": 0.15}, {"member": "W", "r²SCAN": 0.82, "PBEsol": 0.74, "RPBE": 0.75, "optB86b-vdW": 0.69}, {"member": "Os", "r²SCAN": -0.46, "PBEsol": -0.34, "RPBE": -0.32, "optB86b-vdW": -0.41}, {"member": "Ir", "r²SCAN": -1.3, "PBEsol": -1.17, "RPBE": -1.15, "optB86b-vdW": -1.24}, {"member": "Bi", "r²SCAN": -0.21, "PBEsol": -0.26, "RPBE": 0.0, "optB86b-vdW": -0.13}], "agreement": {"margin": 0.05, "PBEsol against r²SCAN": {"on_each_member's_sign": {"agree": 26, "disagree": 0, "too_close_to_tell": 2}, "on_each_pair's_order": {"agree": 346, "disagree": 9, "too_close_to_tell": 23}, "mean_difference": -0.0136, "mean_absolute_difference_as_percent_of_the_mean_size": 11.9, "mean_absolute_difference_in_changes_between_members_as_percent_of_their_mean_size": 11.5}, "RPBE against r²SCAN": {"on_each_member's_sign": {"agree": 25, "disagree": 0, "too_close_to_tell": 3}, "on_each_pair's_order": {"agree": 349, "disagree": 3, "too_close_to_tell": 26}, "mean_difference": 0.0271, "mean_absolute_difference_as_percent_of_the_mean_size": 10.6, "mean_absolute_difference_in_changes_between_members_as_percent_of_their_mean_size": 9.6}, "optB86b-vdW against r²SCAN": {"on_each_member's_sign": {"agree": 26, "disagree": 0, "too_close_to_tell": 2}, "on_each_pair's_order": {"agree": 350, "disagree": 8, "too_close_to_tell": 20}, "mean_difference": -0.0229, "mean_absolute_difference_as_percent_of_the_mean_size": 11.7, "mean_absolute_difference_in_changes_between_members_as_percent_of_their_mean_size": 11.4}}}, {"quantity": "the migration barrier of the guest and a vacancy as a pair, along the easiest direction, in eV", "methods_and_checks": ["Calculated in the DFT code at 0 K, at r²SCAN's structures, which began from a learned potential's search. The other methods are single points. In metals, solutes' activation energies by vacancies were on average 6% off the measured ones, and their differences 74%. That misses our mark for the differences."], "members": [{"member": "Li", "note": "Its own record lists a doubt.", "r²SCAN": 0.55, "PBEsol": 0.49, "RPBE": 0.56, "optB86b-vdW": 0.49}, {"member": "Be", "r²SCAN": 1.07, "PBEsol": 0.99, "RPBE": 0.94, "optB86b-vdW": 0.94}, {"member": "Na", "note": "Its own record lists a doubt.", "r²SCAN": 0.69, "PBEsol": 0.69, "RPBE": 0.73, "optB86b-vdW": 0.68}, {"member": "Al", "r²SCAN": 0.97, "PBEsol": 0.86, "RPBE": 0.87, "optB86b-vdW": 0.82}, {"member": "Si", "r²SCAN": 1.18, "PBEsol": 1.12, "RPBE": 1.04, "optB86b-vdW": 1.06}, {"member": "K", "note": "Its own record lists a doubt.", "r²SCAN": 1.35, "PBEsol": 1.27, "RPBE": 1.27, "optB86b-vdW": 1.26}, {"member": "Ca", "note": "Its own record lists a doubt.", "r²SCAN": 0.88, "PBEsol": 0.9, "RPBE": 0.89, "optB86b-vdW": 0.88}, {"member": "Sc", "note": "Its own record lists a doubt.", "r²SCAN": 0.55, "PBEsol": 0.57, "RPBE": 0.61, "optB86b-vdW": 0.57}, {"member": "Ti (the host's own)", "r²SCAN": 0.5, "PBEsol": 0.55, "RPBE": 0.57, "optB86b-vdW": 0.55}, {"member": "Fe", "note": "Its own record lists a doubt.", "r²SCAN": 0.85, "PBEsol": 0.62, "RPBE": 0.63, "optB86b-vdW": 0.6}, {"member": "Co", "note": "Its own record lists a doubt.", "r²SCAN": 0.91, "PBEsol": 0.79, "RPBE": 0.7, "optB86b-vdW": 0.75}, {"member": "Ni", "note": "Its own record lists a doubt.", "r²SCAN": 0.92, "PBEsol": 0.8, "RPBE": 0.7, "optB86b-vdW": 0.76}, {"member": "Cu", "r²SCAN": 0.96, "PBEsol": 0.86, "RPBE": 0.76, "optB86b-vdW": 0.81}, {"member": "Mo", "note": "Its own record lists a doubt.", "r²SCAN": 0.39, "PBEsol": 0.36, "RPBE": 0.39, "optB86b-vdW": 0.35}, {"member": "Ru", "note": "Its own record lists a doubt.", "r²SCAN": 0.74, "PBEsol": 0.7, "RPBE": 0.65, "optB86b-vdW": 0.67}, {"member": "Rh", "note": "Its own record lists a doubt.", "r²SCAN": 0.75, "PBEsol": 0.71, "RPBE": 0.62, "optB86b-vdW": 0.67}, {"member": "Ag", "r²SCAN": 0.82, "PBEsol": 0.74, "RPBE": 0.67, "optB86b-vdW": 0.7}, {"member": "Cd", "note": "Its own record lists a doubt.", "r²SCAN": 0.67, "PBEsol": 0.6, "RPBE": 0.69, "optB86b-vdW": 0.62}, {"member": "Sb", "r²SCAN": 0.76, "PBEsol": 0.7, "RPBE": 0.67, "optB86b-vdW": 0.65}, {"member": "La", "r²SCAN": 1.26, "PBEsol": 1.19, "RPBE": 1.21, "optB86b-vdW": 1.19}, {"member": "Hf", "note": "Its own record lists a doubt.", "r²SCAN": 0.51, "PBEsol": 0.53, "RPBE": 0.55, "optB86b-vdW": 0.53}, {"member": "W", "note": "Its own record lists a doubt.", "r²SCAN": 0.61, "PBEsol": 0.55, "RPBE": 0.6, "optB86b-vdW": 0.55}, {"member": "Os", "note": "Its own record lists a doubt.", "r²SCAN": 0.99, "PBEsol": 0.93, "RPBE": 0.9, "optB86b-vdW": 0.89}, {"member": "Ir", "note": "Its own record lists a doubt.", "r²SCAN": 1.01, "PBEsol": 0.95, "RPBE": 0.88, "optB86b-vdW": 0.9}, {"member": "Bi", "r²SCAN": 0.66, "PBEsol": 0.6, "RPBE": 0.66, "optB86b-vdW": 0.6}], "agreement": {"margin": 0.05, "PBEsol against r²SCAN": {"on_each_member's_sign": {"agree": 25, "disagree": 0}, "on_each_pair's_order": {"agree": 245, "disagree": 4, "too_close_to_tell": 51}, "mean_difference": -0.0592, "mean_absolute_difference_as_percent_of_the_mean_size": 8.3, "mean_absolute_difference_in_changes_between_members_as_percent_of_their_mean_size": 21.4}, "RPBE against r²SCAN": {"on_each_member's_sign": {"agree": 25, "disagree": 0}, "on_each_pair's_order": {"agree": 221, "disagree": 7, "too_close_to_tell": 72}, "mean_difference": -0.0716, "mean_absolute_difference_as_percent_of_the_mean_size": 11.1, "mean_absolute_difference_in_changes_between_members_as_percent_of_their_mean_size": 37.5}, "optB86b-vdW against r²SCAN": {"on_each_member's_sign": {"agree": 25, "disagree": 0}, "on_each_pair's_order": {"agree": 240, "disagree": 5, "too_close_to_tell": 55}, "mean_difference": -0.0824, "mean_absolute_difference_as_percent_of_the_mean_size": 10.9, "mean_absolute_difference_in_changes_between_members_as_percent_of_their_mean_size": 27.2}}}, {"quantity": "the activation energy with equilibrium vacancies, in eV", "methods_and_checks": ["Calculated in the DFT code at 0 K, at r²SCAN's structures, which began from a learned potential's search. The other methods are single points. In metals, solutes' activation energies by vacancies were on average 6% off the measured ones, and their differences 74%. That misses our mark for the differences."], "members": [{"member": "Li", "note": "Its own record lists a doubt.", "r²SCAN": 2.74, "PBEsol": 2.6, "RPBE": 2.54, "optB86b-vdW": 2.58}, {"member": "Be", "r²SCAN": 3.37, "PBEsol": 3.19, "RPBE": 3.01, "optB86b-vdW": 3.11}, {"member": "Na", "note": "Its own record lists a doubt.", "r²SCAN": 2.63, "PBEsol": 2.53, "RPBE": 2.45, "optB86b-vdW": 2.51}, {"member": "Al", "r²SCAN": 3.28, "PBEsol": 3.04, "RPBE": 2.93, "optB86b-vdW": 2.97}, {"member": "Si", "r²SCAN": 3.41, "PBEsol": 3.29, "RPBE": 3.06, "optB86b-vdW": 3.17}, {"member": "K", "note": "Its own record lists a doubt.", "r²SCAN": 2.42, "PBEsol": 2.36, "RPBE": 2.23, "optB86b-vdW": 2.33}, {"member": "Ca", "note": "Its own record lists a doubt.", "r²SCAN": 2.52, "PBEsol": 2.44, "RPBE": 2.35, "optB86b-vdW": 2.41}, {"member": "Sc", "note": "Its own record lists a doubt.", "r²SCAN": 2.72, "PBEsol": 2.63, "RPBE": 2.55, "optB86b-vdW": 2.6}, {"member": "Ti (the host's own)", "r²SCAN": 2.84, "PBEsol": 2.77, "RPBE": 2.65, "optB86b-vdW": 2.73}, {"member": "Fe", "note": "Its own record lists a doubt.", "r²SCAN": 3.05, "PBEsol": 2.77, "RPBE": 2.65, "optB86b-vdW": 2.71}, {"member": "Co", "note": "Its own record lists a doubt.", "r²SCAN": 2.98, "PBEsol": 2.83, "RPBE": 2.63, "optB86b-vdW": 2.76}, {"member": "Ni", "note": "Its own record lists a doubt.", "r²SCAN": 3.08, "PBEsol": 2.95, "RPBE": 2.71, "optB86b-vdW": 2.86}, {"member": "Cu", "r²SCAN": 3.17, "PBEsol": 3.01, "RPBE": 2.78, "optB86b-vdW": 2.93}, {"member": "Mo", "note": "Its own record lists a doubt.", "r²SCAN": 2.58, "PBEsol": 2.45, "RPBE": 2.35, "optB86b-vdW": 2.4}, {"member": "Ru", "note": "Its own record lists a doubt.", "r²SCAN": 2.8, "PBEsol": 2.65, "RPBE": 2.53, "optB86b-vdW": 2.6}, {"member": "Rh", "note": "Its own record lists a doubt.", "r²SCAN": 2.83, "PBEsol": 2.72, "RPBE": 2.53, "optB86b-vdW": 2.65}, {"member": "Ag", "r²SCAN": 2.95, "PBEsol": 2.81, "RPBE": 2.6, "optB86b-vdW": 2.73}, {"member": "Cd", "note": "Its own record lists a doubt.", "r²SCAN": 2.82, "PBEsol": 2.65, "RPBE": 2.6, "optB86b-vdW": 2.62}, {"member": "Sb", "r²SCAN": 2.79, "PBEsol": 2.66, "RPBE": 2.49, "optB86b-vdW": 2.57}, {"member": "La", "r²SCAN": 2.4, "PBEsol": 2.3, "RPBE": 2.23, "optB86b-vdW": 2.26}, {"member": "Hf", "note": "Its own record lists a doubt.", "r²SCAN": 2.74, "PBEsol": 2.64, "RPBE": 2.54, "optB86b-vdW": 2.61}, {"member": "W", "note": "Its own record lists a doubt.", "r²SCAN": 2.81, "PBEsol": 2.65, "RPBE": 2.58, "optB86b-vdW": 2.61}, {"member": "Os", "note": "Its own record lists a doubt.", "r²SCAN": 2.99, "PBEsol": 2.83, "RPBE": 2.71, "optB86b-vdW": 2.77}, {"member": "Ir", "note": "Its own record lists a doubt.", "r²SCAN": 2.99, "PBEsol": 2.85, "RPBE": 2.69, "optB86b-vdW": 2.78}, {"member": "Bi", "r²SCAN": 2.57, "PBEsol": 2.45, "RPBE": 2.37, "optB86b-vdW": 2.4}], "agreement": {"margin": 0.05, "PBEsol against r²SCAN": {"on_each_member's_sign": {"agree": 25, "disagree": 0}, "on_each_pair's_order": {"agree": 249, "disagree": 3, "too_close_to_tell": 48}, "mean_difference": -0.136, "mean_absolute_difference_as_percent_of_the_mean_size": 4.8, "mean_absolute_difference_in_changes_between_members_as_percent_of_their_mean_size": 16.8}, "RPBE against r²SCAN": {"on_each_member's_sign": {"agree": 25, "disagree": 0}, "on_each_pair's_order": {"agree": 239, "disagree": 2, "too_close_to_tell": 59}, "mean_difference": -0.269, "mean_absolute_difference_as_percent_of_the_mean_size": 9.4, "mean_absolute_difference_in_changes_between_members_as_percent_of_their_mean_size": 29.2}, "optB86b-vdW against r²SCAN": {"on_each_member's_sign": {"agree": 25, "disagree": 0}, "on_each_pair's_order": {"agree": 245, "disagree": 2, "too_close_to_tell": 53}, "mean_difference": -0.192, "mean_absolute_difference_as_percent_of_the_mean_size": 6.7, "mean_absolute_difference_in_changes_between_members_as_percent_of_their_mean_size": 22.4}}}, {"quantity": "the binding energy of the lowest pair of the guest and a vacancy, positive where they attract, in eV", "methods_and_checks": ["Calculated in the DFT code at 0 K, at r²SCAN's structures, which began from a learned potential's search. The other methods are single points. In metals, solutes' activation energies by vacancies were on average 6% off the measured ones, and their differences 74%. That misses our mark for the differences."], "members": [{"member": "Li", "note": "Its own record lists a doubt.", "r²SCAN": 0.15, "PBEsol": 0.1, "RPBE": 0.1, "optB86b-vdW": 0.1}, {"member": "Be", "r²SCAN": 0.04, "PBEsol": 0.01, "RPBE": 0.01, "optB86b-vdW": 0.01}, {"member": "Na", "note": "Its own record lists a doubt.", "r²SCAN": 0.4, "PBEsol": 0.37, "RPBE": 0.37, "optB86b-vdW": 0.36}, {"member": "Al", "r²SCAN": 0.02, "PBEsol": 0.03, "RPBE": 0.03, "optB86b-vdW": 0.03}, {"member": "Si", "r²SCAN": 0.11, "PBEsol": 0.05, "RPBE": 0.06, "optB86b-vdW": 0.07}, {"member": "K", "note": "Its own record lists a doubt.", "r²SCAN": 1.26, "PBEsol": 1.13, "RPBE": 1.12, "optB86b-vdW": 1.11}, {"member": "Ca", "note": "Its own record lists a doubt.", "r²SCAN": 0.7, "PBEsol": 0.67, "RPBE": 0.62, "optB86b-vdW": 0.65}, {"member": "Sc", "note": "Its own record lists a doubt.", "r²SCAN": 0.17, "PBEsol": 0.16, "RPBE": 0.14, "optB86b-vdW": 0.15}, {"member": "Fe", "note": "Its own record lists a doubt.", "r²SCAN": 0.14, "PBEsol": 0.07, "RPBE": 0.07, "optB86b-vdW": 0.07}, {"member": "Co", "note": "Its own record lists a doubt.", "r²SCAN": 0.27, "PBEsol": 0.17, "RPBE": 0.15, "optB86b-vdW": 0.17}, {"member": "Ni", "note": "Its own record lists a doubt.", "r²SCAN": 0.18, "PBEsol": 0.07, "RPBE": 0.07, "optB86b-vdW": 0.08}, {"member": "Cu", "r²SCAN": 0.13, "PBEsol": 0.06, "RPBE": 0.06, "optB86b-vdW": 0.07}, {"member": "Mo", "note": "Its own record lists a doubt.", "r²SCAN": 0.15, "PBEsol": 0.13, "RPBE": 0.12, "optB86b-vdW": 0.13}, {"member": "Ru", "note": "Its own record lists a doubt.", "r²SCAN": 0.28, "PBEsol": 0.27, "RPBE": 0.21, "optB86b-vdW": 0.25}, {"member": "Rh", "note": "Its own record lists a doubt.", "r²SCAN": 0.26, "PBEsol": 0.2, "RPBE": 0.18, "optB86b-vdW": 0.19}, {"member": "Ag", "r²SCAN": 0.21, "PBEsol": 0.14, "RPBE": 0.15, "optB86b-vdW": 0.15}, {"member": "Cd", "note": "Its own record lists a doubt.", "r²SCAN": 0.19, "PBEsol": 0.16, "RPBE": 0.18, "optB86b-vdW": 0.17}, {"member": "Sb", "r²SCAN": 0.31, "PBEsol": 0.25, "RPBE": 0.27, "optB86b-vdW": 0.27}, {"member": "La", "r²SCAN": 1.21, "PBEsol": 1.11, "RPBE": 1.06, "optB86b-vdW": 1.11}, {"member": "Hf", "note": "Its own record lists a doubt.", "r²SCAN": 0.1, "PBEsol": 0.1, "RPBE": 0.09, "optB86b-vdW": 0.1}, {"member": "W", "note": "Its own record lists a doubt.", "r²SCAN": 0.15, "PBEsol": 0.11, "RPBE": 0.11, "optB86b-vdW": 0.12}, {"member": "Os", "note": "Its own record lists a doubt.", "r²SCAN": 0.34, "PBEsol": 0.31, "RPBE": 0.27, "optB86b-vdW": 0.3}, {"member": "Ir", "note": "Its own record lists a doubt.", "r²SCAN": 0.36, "PBEsol": 0.31, "RPBE": 0.28, "optB86b-vdW": 0.3}, {"member": "Bi", "r²SCAN": 0.43, "PBEsol": 0.37, "RPBE": 0.38, "optB86b-vdW": 0.38}], "agreement": {"margin": 0.05, "PBEsol against r²SCAN": {"on_each_member's_sign": {"agree": 21, "disagree": 0, "too_close_to_tell": 3}, "on_each_pair's_order": {"agree": 201, "disagree": 0, "too_close_to_tell": 75}, "mean_difference": -0.0504, "mean_absolute_difference_as_percent_of_the_mean_size": 16.3, "mean_absolute_difference_in_changes_between_members_as_percent_of_their_mean_size": 13.6}, "RPBE against r²SCAN": {"on_each_member's_sign": {"agree": 22, "disagree": 0, "too_close_to_tell": 2}, "on_each_pair's_order": {"agree": 200, "disagree": 0, "too_close_to_tell": 76}, "mean_difference": -0.0608, "mean_absolute_difference_as_percent_of_the_mean_size": 19.6, "mean_absolute_difference_in_changes_between_members_as_percent_of_their_mean_size": 15.2}, "optB86b-vdW against r²SCAN": {"on_each_member's_sign": {"agree": 22, "disagree": 0, "too_close_to_tell": 2}, "on_each_pair's_order": {"agree": 201, "disagree": 0, "too_close_to_tell": 75}, "mean_difference": -0.0508, "mean_absolute_difference_as_percent_of_the_mean_size": 16.4, "mean_absolute_difference_in_changes_between_members_as_percent_of_their_mean_size": 13.1}}}]}